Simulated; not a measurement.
{"formula": "Cu2BeSnS4", "space_group": "I-42m", "property": "dielectric response", "method": {"name": "r²SCAN perturbation theory, at 0 K", "program": "dft"}, "notes": ["In our tests on crystals that have gaps under 1.5 eV and no Pb or Bi, the electronic permittivity was up to 40% off.", "Our six compounds of Cu had electronic permittivities 15 to 38% too high.", "The indices and the reflectance, at normal incidence, hold well below the gap and above the vibrations, and the polarisability is by Clausius and Mossotti's relation. A single permittivity is a mean over directions, and the single index and the reflectance follow from the mean electronic permittivity. The principal indices are listed lowest first, and the birefringence is their spread.", "Tensors have x along a and y in the plane of a and b, and a Born tensor is that of the atom at its site's listed position, with a row for each direction of the field.", "The listed frequencies are harmonic, at Γ and transverse, with each degenerate set given once. Stability away from Γ wasn't calculated.", "The static permittivity is for a cell that keeps its shape, so it leaves out any part from a piezoelectric strain.", "The remaining notes are on the crystal's structure and ground state.", "The ground state's two gaps alone don't show whether spin–orbit coupling has inverted the bands.", "r²SCAN puts Cu's and Ag's filled d levels too high, so such a compound's gap is typically 0.6 to 1.1 eV too narrow, and can close."], "caution": "Some of these results are doubtful; see the notes after them.", "structure": {"cell": {"a": 5.23, "c": 10.712}, "sites": [["Cu", "4d", 0, 0.5, 0.25], ["Be", "2a", 0, 0, 0], ["Sn", "2b", 0, 0, 0.5], ["S", "8i", 0.2243, 0.2243, 0.1255]], "relaxed_in": "r²SCAN", "starting_structure": "a calculated one, made by putting other elements into a structure from the Materials Project or the Crystallography Open Database and relaxing it with the learned potential PET-OMat"}, "values": {"static_permittivity": 11.4, "electronic_permittivity": 8.93, "ionic_permittivity": 2.45, "refractive_index": 2.99, "principal_refractive_indices": [2.968, 2.999, 2.999], "birefringence": 0.03, "reflectance_below_the_gap": 0.249, "electronic_polarisability_Å3_per_formula_unit": 25.4, "static_permittivity_tensor": [[11.9, 0, 0], [0, 11.9, 0], [0, 0, 10.2]], "electronic_permittivity_tensor": [[8.99, 0, 0], [0, 8.99, 0], [0, 0, 8.81]], "born_charges_e": [{"site": "Cu", "mean": 0.7, "tensor": [[0.79, 0.26, 0], [-0.26, 0.79, 0], [0, 0, 0.53]]}, {"site": "Be", "mean": 1.81, "tensor": [[2.0, 0, 0], [0, 2.0, 0], [0, 0, 1.43]]}, {"site": "Sn", "mean": 3.26, "tensor": [[3.36, 0, 0], [0, 3.36, 0], [0, 0, 3.07]]}, {"site": "S", "mean": -1.62, "tensor": [[-1.73, -0.73, -0.22], [-0.73, -1.73, -0.22], [0.23, 0.23, -1.39]]}], "infrared_active_frequencies_cm-1": [84, 116, 125, 196, 219, 274, 331, 348, 462, 544], "permittivity_that_each_adds": [0.09, 0.01, 0.05, 0.16, 0.81, 0.0, 0.38, 0.13, 0.68, 0.14], "other_optical_frequencies_cm-1": [92, 290, 313, 321, 327], "highest_polar_longitudinal_frequency_cm-1": 557}, "ground_state": {"method": "r²SCAN", "program": "dft", "energy_above_hull_meV_per_atom": 26, "magnetic_order": "none"}, "notes_on_the_results": {"notes": ["The k-mesh may be coarse for the vibrations. It wasn't refined further, since a small error in their forces would change the static permittivity by under 4%.", "The least direct gap is only 0.34 eV in r²SCAN, whose gaps are usually too narrow, so the electronic permittivity and the figures that follow from it may be too large. In our tests r²SCAN's ε∞ was 7% above measurement in GaAs, but 29% in Cu₂O, whose band edge has d states.", "Of the 2.45 that the ions add to the mean permittivity, 0.81 comes from the vibration at 219 cm⁻¹ (kinetic energy 63% S, 21% Cu and 11% Sn), 0.68 from that at 462 cm⁻¹ (88% Be and 12% S) and 0.38 from that at 331 cm⁻¹ (82% S and 17% Sn). The lowest vibration that adds 0.1 or more is at 196 cm⁻¹ (51% S and 39% Cu), and adds 0.16. The polar vibrations' mean frequency, weighted by what each adds and taken over inverse squares, is 267 cm⁻¹. That leaves out those under 116 cm⁻¹, which together add only 0.09.", "The lowest optical vibration's kinetic energy is 45% Cu, 40% Sn and 15% S, and the highest one's 85% Be and 14% S.", "Spin–orbit coupling may invert the bands, and these values, which leave it out, could then be far off."], "on_the_method": {"known_error": "In our tests against measurements, in r²SCAN, electronic permittivities over 5, in transition metals' compounds, were typically 16% too high (12 crystals), and static ones under 20 in those compounds were 13% off (10, mostly measured at room temperature)."}}, "run_times": {"this_property": ["r²SCAN DFPT Γ-point phonons, permittivity and Born charges with their ground state (8 atoms, 245 k-points, 245-point k-mesh for the density and further k-points of its own for the field's response): 48 s on 16 vCPUs (AMD EPYC)."]}}